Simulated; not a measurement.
{"formula": "Fr4RbBr5", "space_group": "Immm", "property": "spin–orbit splittings at the band edges", "method": {"name": "r²SCAN with spin–orbit coupling", "program": "dft", "known_error": "In our tests on 11 semiconductors with no atom heavier than tellurium, r²SCAN's split-off energies were typically 5% under the measured ones (in Carrier and Wei, arXiv:cond-mat/0403409), while its gaps are usually too narrow, and its spin splittings have had only one test against measurement (Sakano et al., arXiv:1205.3005)."}, "notes": ["The bands, and so the gap, were made self-consistent with spin–orbit coupling, with no atom moved.", "The crystal has an inversion, which with time reversal keeps every level twofold, so no band's spins are split.", "Coordinates of k are in the reciprocal axes of the conventional cell.", "The remaining notes are on the crystal's structure and ground state.", "Nearly all the compounds of Fr from which the hull is built are copies of like elements' compounds, so a missing competing phase is likelier than usual.", "The gap of a halide in r²SCAN+rVV10 is typically 25 to 35% too narrow, by our tests.", "With spin–orbit coupling a gap in r²SCAN+rVV10 is usually too narrow, so it needn't be nearer the real one than the gap without."], "structure": {"cell": {"a": 5.102, "b": 7.28, "c": 25.835}, "sites": [["Fr", "4i", 0, 0, 0.1945], ["Fr", "4i", 0, 0, 0.3998], ["Rb", "2a", 0, 0, 0], ["Br", "2d", 0.5, 0, 0.5], ["Br", "4j", 0.5, 0, 0.0903], ["Br", "4j", 0.5, 0, 0.2965]], "relaxed_in": "r²SCAN+rVV10", "starting_structure": "a guess, made by putting other elements into another crystal's structure, with its cell estimated from like compounds, by learned potentials and a fit to DFT's volumes"}, "values": {"r²SCAN_gap_without_the_coupling_eV": 4.51, "r²SCAN_gap_with_the_coupling_eV": 4.27, "valence_top_at": "zone-boundary point k = (0.5, 0, 0.5)", "conduction_bottom_at": "Γ", "valence_spin_splitting_meV": 0, "valence_spin_splitting_coefficient_α_eV_Å": 0, "conduction_spin_splitting_meV": 0, "conduction_spin_splitting_coefficient_α_eV_Å": 0}, "ground_state": {"method": "r²SCAN+rVV10", "program": "dft", "energy_above_hull_meV_per_atom": 51, "magnetic_order": "none"}, "notes_on_the_results": {"notes": ["Without the coupling, neither edge is a threefold level that lies clear of the other bands, so no split-off energy is given."]}, "run_times": {"this_property": ["r²SCAN single point, 2 runs (10 atoms): 19 s (25 k-points) and 35 s (80 k-points) on 4 vCPUs (Intel Xeon).", "r²SCAN single point with band energies, 2 runs (10 atoms, 25 k-points): 36 s (bands at 14 k-points) and 50 s (bands at 36 k-points) on 4 vCPUs (Intel Xeon).", "r²SCAN+SOC single point with band energies (10 atoms, 25 k-points, with a search for the band edges over many further k-points): 4.3 min on 16 vCPUs (AMD EPYC).", "Together these used 78 vCPU-minutes."]}}